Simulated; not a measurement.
{"formula": "Y2PdPt3Ge4", "space_group": "P-4m2", "property": "orbital make-up of the electronic states", "method": {"name": "r²SCAN, with Löwdin's projections of the states", "program": "our DFT code", "known_error": "In our tests on 61 crystals, our DFT code and VASP agreed within 0.05 eV on a centre and 1 point on a share nine times in ten, but another choice of orbitals often changes a share by 10 to 60% of itself, and typically moves a centre by 0.1 eV, or by 0.3 for an early metal's d and 0.7 for a metal's p."}, "notes": ["Our DFT code projects the states on free atoms' orbitals, made orthogonal by Löwdin's method, and our own script averages over energy, so counts and shares are approximate.", "A shell's centre is the mean energy of the middle 80% of its filled states, over all its element's atoms, and its marks are the means around their 10% and 90% points. Its count includes its share of the bonds, so a formally empty shell has one too.", "Energies are from the Fermi level, and states are counted down to −12 eV, or −17 for Y 4d, Ge 4s and Ge 4p. A shell may have gaps between its marks, so its centre is a mean and needn't be a level. Weight in a distant band can pull a mark far out, and the centre too.", "Densities of states are of both spins, and are converged to about 5%, except beside narrow peaks and in dips. Those at the Fermi level are averaged over about 0.1 eV, so beside a steep edge they take in its tail.", "The rest of the states lies in shells that aren't named, such as most elements' outer s, or in no orbital, as between the atoms. Most metals' empty p shells aren't projected on, so their neighbours' counts and shares take in part of that weight.", "The d shell of Y is wide enough to take in part of the neighbours' states, so its weight in the filled states and at the Fermi level can be too high.", "These states are calculated without spin–orbit coupling, which would split Pt 5d."], "values": {"filled_shells": {"Y 4d": {"electrons_per_atom": 2.0, "centre_eV": -2.7, "lower_mark_eV": -8.1, "upper_mark_eV": -0.3}, "Pd 4d": {"electrons_per_atom": 9.3, "centre_eV": -3.64, "lower_mark_eV": -5.4, "upper_mark_eV": -1.9}, "Pt 5d": {"electrons_per_atom": 8.9, "centre_eV": -4.25, "lower_mark_eV": -6.2, "upper_mark_eV": -2.1}, "Ge 4s": {"electrons_per_atom": 1.4, "centre_eV": -9.52, "lower_mark_eV": -11.5, "upper_mark_eV": -3.1}, "Ge 4p": {"electrons_per_atom": 2.9, "centre_eV": -4.05, "lower_mark_eV": -7.0, "upper_mark_eV": -0.8}}, "states_at_the_fermi_level_per_eV_per_atom": 0.49, "mean_states_per_eV_per_atom_in_ranges_from_the_fermi_level": {"−1.5 to 0 eV": 0.47, "−0.3 to 0 eV": 0.45, "0 to 0.3 eV": 0.45, "0 to 1.5 eV": 0.35}, "shares_at_the_fermi_level_percent": {"Ge 4p": 29, "Y 4d": 29, "Pt 5d": 21, "Pd 4d": 8, "Ge 4s": 7, "the rest": 7}, "states_at_the_fermi_level_per_eV_per_atom_of_its_element": {"Y 4d": 0.7, "Pd 4d": 0.37, "Pt 5d": 0.33, "Ge 4s": 0.083, "Ge 4p": 0.36}}, "structure": {"cell": {"a": 4.28, "c": 10.043}, "sites": [["Y", "2g", 0, 0.5, 0.2498], ["Pd", "1a", 0, 0, 0], ["Pt", "1b", 0.5, 0.5, 0], ["Pt", "2g", 0, 0.5, 0.6265], ["Ge", "1c", 0.5, 0.5, 0.5], ["Ge", "1d", 0, 0, 0.5], ["Ge", "2g", 0, 0.5, 0.8683]], "relaxed_in": "r²SCAN", "starting_structure": "a calculated one from the Alexandria database"}, "ground_state": {"method": "r²SCAN", "program": "our DFT code", "energy_above_hull_meV_per_atom": 4, "magnetic_order": "none"}, "notes_on_the_results": {"notes": ["Within 1.5 eV of the Fermi level the density of states, per eV and atom and averaged over about 0.1 eV, is highest (0.53) at −0.80 eV. Within 1.5 eV of the Fermi level it is lowest (0.27) at +1.10 eV."]}, "run_times": {"this_property": ["Our DFT code, r²SCAN single point with density of states (10 atoms, 256 k-points, 1,575-point k-mesh for the density of states): 26 s on 16 vCPUs (AMD EPYC)."]}}